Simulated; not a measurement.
{"formula": "In4Se3", "space_group": "Pnnm", "property": "relaxed structure and ground state", "method": {"name": "PBE0", "program": "dft", "in_general": "The crystal is relaxed with density functional theory in a plane-wave PAW code, using PBE0, a hybrid functional with a quarter of exact exchange, with spin. DFT starts from a learned potential's guess (PET-MAD or PET-OMat) where that lies near the starting structure, and from the starting structure too where the guess goes far. A few collinear magnetic orders are tried wherever a moment survives, and the relaxation keeps the starting symmetry unless such an order lowers it. All this is at 0 K, for perfectly ordered crystals, without zero-point energy, spin–orbit coupling, a Hubbard U or long-range dispersion forces. Here r²SCAN relaxes each crystal first and searches its magnetic orders. PBE0 then relaxes it again on a coarser k-mesh, and its energy is corrected to the usual mesh by the change that r²SCAN shows between the two. In HSE06, where we tested it, that leaves an error of about 2 meV per atom in an insulator, and up to 20 in a metal. Where both functionals give a crystal no moments and a gap of over 0.15 eV, and r²SCAN shows that the coarser mesh displaces its structure, that is corrected in the same way.", "caveats": ["PBE0 is meant for wide gaps. In our tests, those that it put under 5 eV were 0.5 eV too wide on average, though ZnO's and AgCl's were a little too narrow."]}, "values": {"volume_Å3_per_atom": 28.83, "density_g_per_cm3": 5.73, "formation_energy_eV_per_atom": -0.536, "band_gap_eV": 1.42, "least_direct_gap_eV": 1.42, "magnetic_order": "none"}, "structure": {"cell": {"a": 12.462, "b": 15.837, "c": 4.091}, "sites": [["In", "4g", 0.0314, 0.1906, 0], ["In", "4g", 0.1094, 0.4251, 0], ["In", "4g", 0.1462, 0.0403, 0], ["In", "4g", 0.1565, 0.7111, 0], ["Se", "4g", 0.345, 0.4356, 0], ["Se", "4g", 0.3497, 0.1015, 0], ["Se", "4g", 0.3546, 0.7716, 0]], "relaxed_in": "PBE0", "starting_structure": "a calculated one from the Materials Project", "before_relaxation": {"space_group": "Pnnm", "cell": {"a": 12.485, "b": 15.579, "c": 4.115}, "sites": [["In", "4g", 0.0263, 0.188, 0], ["In", "4g", 0.1069, 0.4247, 0], ["In", "4g", 0.1439, 0.0361, 0], ["In", "4g", 0.1603, 0.7108, 0], ["Se", "4g", 0.343, 0.4293, 0], ["Se", "4g", 0.3472, 0.0988, 0], ["Se", "4g", 0.3599, 0.7705, 0]]}}, "notes_on_the_results": {"notes": ["Relaxed In₄Se₃: space group Pnnm, 28 atoms in the primitive cell, 28.83 Å³ per atom, 5.73 g/cm³", "Neighbours: In1 has 2 In at 2.78 and 2.81 Å and 2 Se at 2.80 Å [2 more Se at 3.68 Å]. In2 has 5 Se (1 at 2.94, 2 at 3.21 and 2 at 3.50 Å) and 1 In at 3.61 Å [2 more Se at 3.85 Å]. In3 and In4 have 3 Se at 2.63 to 2.72 Å and 1 In at 2.78 to 2.81 Å [InSe₃, with angles of 99, 101, 102 and 105°]. Se1 has 3 In (2 at 2.63 and 1 at 2.94 Å). Se2 has 5 In (2 at 2.68, 1 at 2.72 and 2 at 3.50 Å). Se3 has 5 In (1 at 2.65, 2 at 2.80 and 2 at 3.21 Å).", "Formation energy: −0.536 eV per atom, from tetragonal In (space group I4/mmm) and trigonal Se (space group P3_121).", "Magnetism: no moments.", "r²SCAN had relaxed the crystal to 28.61 Å³ per atom.", "Band gap (PBE0): 1.42 eV, direct, at Γ. On this structure r²SCAN's gap is 0.65 eV, and direct. PBE0 is meant for wide gaps. In our tests, those that it put under 5 eV were 0.5 eV too wide on average, though ZnO's and AgCl's were a little too narrow."]}, "run_times": {"this_calculation": ["r²SCAN single point, 2 runs (28 atoms, 12 k-points): 18 s and 45 s (spin-polarised) on 4 vCPUs.", "r²SCAN single point (28 atoms, 64 k-points): 18 s on 16 vCPUs (AMD EPYC).", "r²SCAN relaxation, 2 runs (28 atoms): 96 s (24 k-points, 8 steps) and 97 s (60 k-points, 2 steps) on 4 vCPUs (Intel Xeon).", "PBE0 relaxation (28 atoms, 12 k-points, 9 steps): 5.0 min on 32 vCPUs (Intel Xeon).", "r²SCAN single point with band energies, 2 runs (28 atoms, 32 k-points): 14 s (bands at 4 k-points) and 76 s (bands at 70 k-points) on 16 vCPUs (AMD EPYC).", "PBE0 single point (28 atoms, 10 k-points): 25 s on 32 vCPUs (AMD EPYC).", "PBE0 single point with band energies (28 atoms, 10 k-points, bands at 3 k-points): 49 s on 32 vCPUs (Intel Xeon).", "Together these used 4.1 vCPU-hours."]}}